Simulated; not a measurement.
{"formula": "TaW2Mo", "space_group": "Immm", "property": "orbital make-up of the electronic states", "method": {"name": "r²SCAN, with Löwdin's projections of the states", "program": "our DFT code", "known_error": "In our tests on 61 crystals, our DFT code and VASP agreed within 0.05 eV on a centre and 1 point on a share nine times in ten, but another choice of orbitals often changes a share by 10 to 60% of itself, and typically moves a centre by 0.1 eV, or by 0.3 for an early metal's d and 0.7 for a metal's p."}, "notes": ["Our DFT code projects the states on free atoms' orbitals, made orthogonal by Löwdin's method, and our own script averages over energy, so counts and shares are approximate.", "A shell's centre is the mean energy of the middle 80% of its filled states, over all its element's atoms, and its marks are the means around their 10% and 90% points. Its count includes its share of the bonds, so a formally empty shell has one too.", "Energies are from the Fermi level, and states are counted down to −17 eV. A shell may have gaps between its marks, so its centre is a mean and needn't be a level. Weight in a distant band can pull a mark far out, and the centre too.", "Densities of states are of both spins, and are converged to about 5%, except beside narrow peaks and in dips. Those at the Fermi level are averaged over about 0.1 eV, so beside a steep edge they take in its tail.", "The rest of the states lies in shells that aren't named, such as most elements' outer s, or in no orbital, as between the atoms. Most metals' empty p shells aren't projected on, so their neighbours' counts and shares take in part of that weight.", "These states are calculated without spin–orbit coupling, which would split Ta 5d and W 5d."], "values": {"filled_shells": {"Ta 5d": {"electrons_per_atom": 3.9, "centre_eV": -2.54, "lower_mark_eV": -4.7, "upper_mark_eV": -0.8}, "W 5d": {"electrons_per_atom": 4.9, "centre_eV": -2.69, "lower_mark_eV": -4.7, "upper_mark_eV": -1.0}, "Mo 4d": {"electrons_per_atom": 5.3, "centre_eV": -2.58, "lower_mark_eV": -4.7, "upper_mark_eV": -1.0}}, "states_at_the_fermi_level_per_eV_per_atom": 0.38, "mean_states_per_eV_per_atom_in_ranges_from_the_fermi_level": {"−1.5 to 0 eV": 0.87, "−0.3 to 0 eV": 0.41, "0 to 0.3 eV": 0.37, "0 to 1.5 eV": 0.5}, "shares_at_the_fermi_level_percent": {"W 5d": 39, "Ta 5d": 20, "Mo 4d": 18, "the rest": 23}, "states_at_the_fermi_level_per_eV_per_atom_of_its_element": {"Ta 5d": 0.3, "W 5d": 0.3, "Mo 4d": 0.27}}, "structure": {"cell": {"a": 3.189, "b": 4.493, "c": 9.076}, "sites": [["Ta", "2a", 0, 0, 0], ["W", "4j", 0.5, 0, 0.2541], ["Mo", "2c", 0.5, 0.5, 0]], "relaxed_in": "r²SCAN", "starting_structure": "a calculated one from the Alexandria database"}, "ground_state": {"method": "r²SCAN", "program": "our DFT code", "energy_above_hull_meV_per_atom": 6, "magnetic_order": "none"}, "notes_on_the_results": {"notes": ["Within 1.5 eV of the Fermi level the density of states, per eV and atom and averaged over about 0.1 eV, is highest (1.67) at the lower end of that range. Within 1.5 eV of the Fermi level it is lowest (0.36) at +0.05 eV."]}, "run_times": {"this_property": ["Our DFT code, r²SCAN single point with density of states (4 atoms, 12×12×12 k-mesh, 22×22×22 k-mesh for the density of states): 14 s on 16 vCPUs (AMD EPYC)."]}}